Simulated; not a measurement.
{"formula": "Y6MnS8", "space_group": "Fm-3m", "property": "electric field gradients and quadrupole couplings", "method": {"name": "r²SCAN", "program": "dft", "known_error": "In our tests on 74 crystals, none a known magnet or with a U, 83 quadrupole couplings lay typically 10% from the measured ones, but small ones can be far off, and in four salts with nearly degenerate d orbitals Fe's Mössbauer splittings were mostly 1.6 to 3 times too large."}, "notes": ["The gradients are those of the magnetic state, whose order, uneven filling of the orbitals or slight distortion can give a site a gradient or an asymmetry that the structure's symmetry forbids. An NQR line leaves out the hyperfine field of that order, which would split it.", "The remaining notes are on the crystal's structure and ground state.", "Without a U, r²SCAN can turn an insulating sulfide or selenide with moments into a metal, as r²SCAN did GaV₄S₈ in our tests, though most such metals had no gap in HSE06 either.", "r²SCAN can give a metal moments that are too large, or that the real one lacks, and can choose the wrong order."], "caution": "Some of these results are doubtful; see the notes after them.", "structure": {"cell": {"a": 10.982}, "sites": [["Y", "24d", 0, 0.25, 0.25], ["Mn", "4a", 0, 0, 0], ["S", "8c", 0.25, 0.25, 0.25], ["S", "24e", 0.2414, 0, 0]], "relaxed_in": "r²SCAN", "starting_structure": "a calculated one from the Alexandria database"}, "values": {"sites": null}, "ground_state": {"method": "r²SCAN", "program": "dft", "energy_above_hull_meV_per_atom": 44, "magnetic_order": "antiferromagnetic", "kind_of_order_is_decided_in_this_method": false}, "notes_on_the_results": {"notes": ["The gradients are for atoms at rest. Vzz is the tensor's principal value of largest size, in 10²¹ V/m², and η its asymmetry. C_Q is the size of eQVzz/h, for ³³S, which has spin 3/2 and Q = −69.4 mb (Stone, IAEA, INDC(NDS)-0833, 2021). A site's number counts its element's sites in the structure's order. None is given as a value, since a gradient at S didn't settle.", "At S1, Vzz = −0.055 along ⟨100⟩ (towards a neighbouring Y) and η = 0, so ³³S has C_Q = 0.093 MHz and its NQR line at 0.047 MHz.", "The gradient at S2 didn't settle, since its Vzz of about +0.11 changes by 0.05 on a coarser mesh of k-points.", "By Löwdin's projections, S1's p orbital along the axis of Vzz holds 1.57 electrons, and the two across it 1.57 each on average. These counts move charge from anions to cations, so they compare only between sites with like neighbours, and to about 0.03 electron. In our tests an imbalance of under 0.2 electron followed the gradient poorly.", "Vzz at other sites: Y −0.96, Mn 0 by symmetry.", "The structure's symmetry would allow no gradient at S1, but the magnetic order, or a distortion too slight to be shown, breaks that symmetry.", "At another element's site that isn't called unsure, a coarser mesh of k-points may change the gradient by up to a quarter, or by 0.04 × 10²¹ V/m² where it is small.", "The remaining notes are on the crystal's structure and ground state.", "The magnetic order is undecided, since the lowest states are too close to rank with confidence."]}, "run_times": {"this_property": ["r²SCAN single point with electric field gradients, 2 runs (30 atoms, spin-polarised): 40 s (96 k-points) and 47 s (150 k-points) on 16 vCPUs (AMD EPYC).", "r²SCAN single point (30 atoms, 216 k-points, spin-polarised): 3.2 min on 16 vCPUs (Intel Xeon).", "Together these used 75 vCPU-minutes."]}}